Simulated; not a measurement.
{"formula": "C10H10Li2O8S2", "space_group": "P2_1/c", "property": "refractive index and optical absorption", "method": {"name": "r²SCAN+rVV10 by independent particles, moved to HSE06's gap, without excitons, local fields, phonons or spin–orbit coupling", "program": "dft", "known_error": "In our tests on 54 crystals with direct gaps over 1.2 eV, it missed the refractive index measured below the gap by 3% on average, while Abbe numbers were about a quarter too high, and absorption near the edge was often only half the measured."}, "notes": ["Local fields, which are strong in a molecule or a molecular ion, would lower the index most along its bonds, and can halve the birefringence, though they hardly changed a carbonate's.", "The onsets share the error of HSE06's gap. In our tests on 150 semiconductors to which it gave 1 to 4 eV, HSE06 missed the measured gap by 0.3 eV on average, and was up to about 1 eV too narrow in ionic ones.", "Coordinates of k are in the reciprocal axes of the conventional cell.", "The remaining notes are on the crystal's structure and ground state.", "The gap in r²SCAN+rVV10 is typically 20 to 30% too narrow, by our tests."], "structure": {"cell": {"a": 10.733, "b": 7.766, "c": 7.928, "beta": 102.41}, "sites": [["Li", "4e", 0.0882, 0.1491, 0.2518], ["H", "4e", 0.1174, 0.6072, 0.9415], ["H", "4e", 0.1331, 0.046, 0.5718], ["H", "4e", 0.2781, 0.6681, 0.8163], ["H", "4e", 0.3204, 0.2477, 0.0391], ["H", "4e", 0.4992, 0.5667, 0.8413], ["C", "4e", 0.3343, 0.5852, 0.4265], ["C", "4e", 0.3566, 0.7471, 0.3697], ["C", "4e", 0.4162, 0.1993, 0.0498], ["C", "4e", 0.436, 0.0301, 0.9945], ["C", "4e", 0.4825, 0.6959, 0.883], ["O", "4e", 0.0947, 0.6717, 0.3523], ["O", "4e", 0.1347, 0.0155, 0.4534], ["O", "4e", 0.148, 0.1206, 0.7907], ["O", "4e", 0.1653, 0.031, 0.0886], ["S", "4e", 0.1742, 0.5218, 0.4156]], "relaxed_in": "r²SCAN+rVV10", "starting_structure": "a measured one from the Crystallography Open Database"}, "values": {"refractive_index_at_long_wavelengths": 1.75, "electronic_permittivity": 3.05, "refractive_index_at_589_nm": 1.8, "refractive_index_at_589_nm_by_polarisation": {"along c": 1.61, "perpendicular to the bc plane": 1.87, "along b": 1.91}, "birefringence_at_long_wavelengths": 0.25, "birefringence_at_589_nm": 0.298, "abbe_number": 17, "onset_of_direct_absorption_at_1_per_μm_eV": 3.8, "onset_above_band_gap_eV": 0.0, "onset_of_direct_absorption_at_10_per_μm_eV": 4.0, "direct_absorption_at_589_nm_per_μm": 0, "efficiency_of_an_ideal_solar_cell_0.5_μm_thick_by_direct_absorption_percent": 0.2}, "ground_state": {"method": "r²SCAN+rVV10", "program": "dft", "energy_above_hull_meV_per_atom": 151, "magnetic_order": "none"}, "notes_on_the_results": {"notes": ["Every transition is moved up by 0.68 eV, which makes the least direct gap 3.80 eV, as in HSE06. That is also its band gap.", "The transition across r²SCAN+rVV10's least direct gap, at the zone-boundary point k = (0.5, 0, 0), is weak: its Kane energy 2|p|²/m is 0.67 eV, as a mean over polarisations. The first transition at that point whose mean Kane energy is 1 eV or more lies 0.42 eV higher.", "Some polarisation reaches 1 per μm at 3.80 eV, and at 4.10 eV all of them do, a spread of 0.29 eV. The first polarisation lies at 5° from a and the last nearly perpendicular to the ab plane, 89° apart.", "Up to 11 eV, the mean ε₂, smoothed, has 5 peaks, of which the lowest in energy and the most prominent are 2.8 at 4.2 eV, 5.1 at 4.8 eV, 2.0 at 5.8 eV and 2.3 at 7.0 eV."]}, "run_times": {"this_property": ["HSE06 single point with band energies (64 atoms, 12 k-points, bands at 6 k-points): 57 s on 16 vCPUs (AMD EPYC).", "r²SCAN+rVV10 single point with independent-particle optics, 2 runs (64 atoms, 30 k-points): 37 s (1 k-point for the optics, 90 empty bands) and 9.0 min (156 empty bands) on 16 vCPUs (AMD EPYC).", "Together these used 2.8 vCPU-hours."]}}